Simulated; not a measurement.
{"formula": "La3In3Al2", "space_group": "Cmcm", "property": "plasma frequency and Fermi velocity", "method": {"name": "r²SCAN", "program": "The DFT code and BoltzTraP2 26.3.1", "known_error": "In our tests on 28 metals, its plasma frequencies missed the measured ones by 13% in the median and were mostly too high, most of all in the magnets Fe and FeSn, at 1.7 and 2.6 times the measured."}, "notes": ["BoltzTraP2 interpolated the bands from 612 irreducible k-points. The sums over the Fermi surface are at 300 K, without spin–orbit coupling. The plasma frequency is Drude's, unscreened. All electrons are taken to have one mean free path λ, which isn't calculated. Correlations that make electrons heavier are left out.", "These are the figures of the magnetic order that is given, and can change much with that order.", "The remaining notes are on the crystal's structure and ground state.", "r²SCAN can give a metal moments that are too large, or that the real one lacks, and can choose the wrong order."], "structure": {"cell": {"a": 4.747, "b": 11.688, "c": 16.032}, "sites": [["La", "4c", 0, 0.1377, 0.25], ["La", "8f", 0, 0.4179, 0.1105], ["In", "4c", 0, 0.8478, 0.25], ["In", "8f", 0, 0.1231, 0.0362], ["Al", "8f", 0, 0.2892, 0.6047]], "relaxed_in": "r²SCAN", "starting_structure": "a calculated one from the Alexandria database"}, "values": {"plasma_frequency_eV": 1.66, "rms_fermi_velocity_1e5_m_per_s": 3.03, "resistivity_times_mean_free_path_1e-16_ohm_m2": 58.1, "lowest_plasma_frequency_eV": 1.3, "highest_plasma_frequency_eV": 1.96, "resistivity_times_mean_free_path_along_best_axis_1e-16_ohm_m2": 43.4, "resistivity_times_mean_free_path_along_worst_axis_1e-16_ohm_m2": 83.4, "spin_polarisation_of_current_percent": 11}, "ground_state": {"method": "r²SCAN", "program": "dft", "energy_above_hull_meV_per_atom": 26, "magnetic_order": "ferromagnetic"}, "notes_on_the_results": {"notes": ["The plasma frequency is 1.96 eV along c, 1.65 along a and 1.30 along b, with a root mean square of 1.66.", "The resistivity times λ is 43.4 × 10⁻¹⁶ Ω m² along c, 60.3 along a and 83.4 along b, with a harmonic mean of 58.1.", "The mean plasma frequency is 1.24 eV for the majority spin and 1.10 eV for the minority spin, which add in squares. In these sums the two spins have 0.17 and 0.15 states per eV and atom, with root-mean-square velocities of 3.08 and 2.97 × 10⁵ m/s. With one relaxation time, the current's spin polarisation is 11%, in favour of the majority spin."]}, "run_times": {"this_property": ["r²SCAN single point with band energies, 7 runs (16 atoms, 288 k-points, spin-polarised): from 53 s (bands at 42 k-points) to 3.0 min (bands at 320 k-points) on 16 vCPUs (AMD EPYC), summing to 11 min.", "BoltzTraP2, band interpolation and Boltzmann transport, 4 runs (16 atoms): from 4 s (17 bands, 42 irreducible k-points) to 7 s (19 bands, 612 irreducible k-points) on 4 vCPUs (AMD EPYC), summing to 19 s.", "Together these used 3.0 vCPU-hours."]}}